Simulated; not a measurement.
{"formula": "La2PdPt4Zn3", "space_group": "P-4m2", "property": "relaxed structure and formation energy", "method": {"name": "r²SCAN", "program": "our DFT code", "known_error": "On alloys and other crystals with few anions or none in our tests, it missed measured formation enthalpies by 0.05 eV per atom and volumes by 1.5% on average. Its competing phases and elements may have used any of our builds. Put on one zero, their energies agreed within 0.13 meV per atom in nine of ten, but about one magnetic run in fifty ended in another state."}, "notes": ["A learned potential took the relaxation's first steps, and DFT finished it. No distortion of lower symmetry was looked for, except any that an order of spins or orbitals brings, so the crystal may be unstable against one.", "The values with spin–orbit coupling rest on a further run, with no atom moved. All the others leave it out. In our tests on six compounds, our DFT code and VASP differed by 0.01 eV per atom on average in the coupling's effect on the formation energy.", "The hull is built from a list of measured and predicted phases of these elements, in the same method. Most of those were relaxed by a learned potential and then loosely by DFT, which in a few left the potential's cell as it was.", "In our tests the cohesive energies of 22 transition metals missed by 0.4 eV per atom on average, and a compound carries its elements' errors in proportion.", "The states at the Fermi level are averaged over about 0.1 eV.", "A label such as Pt1 counts that element's sites, in the structure's order.", "The formation energy is relative to double hcp La, fcc Pd (ferromagnetic in r²SCAN, unlike the real metal; the moments lower that metal by about 10 meV per Pd atom), fcc Pt and hcp Zn.", "Our list of phases has no other structure of this formula, so none was compared."], "values": {"formation_energy_eV_per_atom": -0.86, "energy_above_hull_meV_per_atom": 76, "cohesive_energy_eV_per_atom": 4.77, "band_gap_eV": 0.0, "states_at_fermi_level_per_eV_per_atom": 0.42, "unenhanced_sommerfeld_coefficient_mJ_per_K2_per_mol_of_atoms": 0.98, "density_g_per_cm3": 11.78, "volume_Å3_per_atom": 19.18, "magnetic_order": "none", "formation_energy_with_spin_orbit_eV_per_atom": -0.836, "band_gap_with_spin_orbit_eV": 0.0, "states_at_fermi_level_with_spin_orbit_per_eV_per_atom": 0.4, "dimensions_of_bonding": 3, "is_polar": false, "nearest_neighbours_Å": {"Pt–Zn": 2.48, "Pd–Pt": 2.7, "La–Pt": 3.1}, "neighbours": {"La": "8 Pt (4 at 3.10 and 4 at 3.52 Å), 6 Zn (4 at 3.23 and 2 at 3.49 Å) and 2 Pd at 3.49 Å", "Pd": "4 Pt at 2.70 Å, 4 Zn at 2.91 Å and 4 La at 3.49 Å [distorted cuboctahedron]", "Pt1 and Pt2": "4 Zn at 2.52 Å, 4 Pt at 2.91 Å and 4 La at 3.52 Å [distorted cuboctahedron]", "Pt3": "3 Zn (1 at 2.48 and 2 at 2.70 Å), 2 Pd at 2.70 Å and 4 La at 3.10 Å", "Zn1": "4 Pt at 2.70 Å, 4 Pd at 2.91 Å and 4 La at 3.49 Å [distorted cuboctahedron]", "Zn2": "5 Pt (1 at 2.48 and 4 at 2.52 Å) and 4 La at 3.23 Å"}, "lowest_mixture_of_other_formulas": [{"formula": "La6Pt13Zn4", "space_group": "Im-3m", "share_of_atoms": 0.329, "formation_energy_eV_per_atom": -1.074, "structure_is_by_analogy": true}, {"formula": "La2Pt3Zn2", "space_group": "Cmcm", "share_of_atoms": 0.3, "formation_energy_eV_per_atom": -1.018, "structure_is_from": "Alexandria"}, {"formula": "PdZn", "space_group": "P4/mmm", "share_of_atoms": 0.2, "formation_energy_eV_per_atom": -0.596, "structure_is_from": "the Materials Project"}, {"formula": "LaPt3Zn2", "space_group": "P6/mmm", "share_of_atoms": 0.171, "formation_energy_eV_per_atom": -0.927, "structure_is_by_analogy": true}], "energy_above_that_mixture_meV_per_atom": 76}, "structure": {"cell": {"a": 4.109, "c": 11.36}, "sites": [["La", "2g", 0, 0.5, 0.2482], ["Pd", "1a", 0, 0, 0], ["Pt", "1c", 0.5, 0.5, 0.5], ["Pt", "1d", 0, 0, 0.5], ["Pt", "2g", 0, 0.5, 0.8464], ["Zn", "1b", 0.5, 0.5, 0], ["Zn", "2g", 0, 0.5, 0.6279]], "relaxed_in": "r²SCAN", "before_relaxation": {"source": "a calculated one from the Alexandria database", "space_group": "P-4m2", "cell": {"a": 4.127, "c": 11.509}, "sites": [["La", "2g", 0, 0.5, 0.2476], ["Pd", "1a", 0, 0, 0], ["Pt", "1c", 0.5, 0.5, 0.5], ["Pt", "1d", 0, 0, 0.5], ["Pt", "2g", 0, 0.5, 0.846], ["Zn", "1b", 0.5, 0.5, 0], ["Zn", "2g", 0, 0.5, 0.6292]]}}, "notes_on_the_results": {"notes": ["No lower state came from starting with parallel spins."]}, "run_times": {"relaxation_and_ground_state": ["The learned potential PET-MAD, first guess at the structure, which DFT may not use (10 atoms): 36 s on 4 vCPUs (AMD EPYC).", "Our DFT code, r²SCAN single point, 5 runs (10 atoms): from 15 s (196 k-points, light settings) to 50 s (432 k-points) on 4 vCPUs, summing to 2.6 min.", "Our DFT code, r²SCAN relaxation (10 atoms, 196 k-points, 6 steps): 60 s on 4 vCPUs (Intel Xeon).", "Our DFT code, r²SCAN relaxation (10 atoms, 432 k-points, 5 steps): 13 s on 16 vCPUs (AMD EPYC).", "Our DFT code, r²SCAN single point with band energies (10 atoms, 256 k-points, bands at 115 k-points): 8 s on 16 vCPUs (AMD EPYC).", "Our DFT code, r²SCAN single point with density of states (10 atoms, 147 k-points, 1,176-point k-mesh for the density of states): 9 s on 16 vCPUs (AMD EPYC).", "Our DFT code, r²SCAN+SOC single point with density of states (10 atoms, 147 k-points, 1,176-point k-mesh for the density of states): 27 s on 16 vCPUs (AMD EPYC).", "Together these used 32 vCPU-minutes."]}}